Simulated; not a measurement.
{"formula": "C12H16N6O6", "space_group": "P2_1/c", "property": "relaxed structure and formation energy", "method": {"name": "r²SCAN+rVV10", "program": "dft", "known_error": "On molecular and organic crystals with hydrogen in our tests, none with a Hubbard U, it put 14 formation energies 0.1 eV per atom below their measured enthalpies, and made volumes 5% too small, on average. Its competing phases and elements may have used any of our builds. Put on one zero, their energies agreed within 0.13 meV per atom in nine of ten, but about one magnetic run in fifty ended in another state."}, "notes": ["A learned potential took the relaxation's first steps, and DFT finished it. No distortion of lower symmetry was looked for, except any that an order of spins or orbitals brings, so the crystal may be unstable against one.", "The hull is built from a list of measured and predicted phases of these elements, in the same method. Most of those were relaxed by a learned potential and then loosely by DFT, which in a few left the potential's cell as it was.", "The formation energy leaves out zero-point energy, which matters with so much hydrogen.", "The cohesive energy is relative to free atoms, and not to free molecules.", "An organic compound can lie far above the hull and still keep, since its bonds change only over high barriers.", "The groups are judged by their atoms' distances, and leave out bonds to metals.", "A label such as C1 counts that element's sites, in the structure's order.", "The formation energy is relative to graphite, H₂ molecules, O₂ molecules and N₂ molecules.", "In a crystal of molecules, the gap in r²SCAN+rVV10 was typically 35 to 45% narrower than by G₀W₀ in our tests."], "structure": {"cell": {"a": 6.958, "b": 15.284, "c": 6.669, "beta": 99.25}, "sites": [["C", "4e", 0.0531, 0.1784, 0.4112], ["C", "4e", 0.0699, 0.2313, 0.9093], ["C", "4e", 0.1056, 0.0012, 0.9852], ["C", "4e", 0.2768, 0.0533, 0.5104], ["C", "4e", 0.2973, 0.0232, 0.7287], ["C", "4e", 0.3486, 0.2183, 0.5287], ["H", "4e", 0.0421, 0.6844, 0.6456], ["H", "4e", 0.0686, 0.6354, 0.1349], ["H", "4e", 0.1747, 0.5628, 0.5213], ["H", "4e", 0.156, 0.0185, 0.4205], ["H", "4e", 0.1867, 0.0507, 0.0836], ["H", "4e", 0.3582, 0.5434, 0.2409], ["H", "4e", 0.3926, 0.0663, 0.8318], ["H", "4e", 0.4078, 0.0411, 0.4467], ["O", "4e", 0.1071, 0.0231, 0.7793], ["O", "4e", 0.3707, 0.6424, 0.8666], ["O", "4e", 0.3669, 0.7155, 0.3407], ["N", "4e", 0.2317, 0.1464, 0.4863], ["N", "4e", 0.2546, 0.2073, -0.0167], ["N", "4e", 0.451, 0.7148, 0.8883]], "relaxed_in": "r²SCAN+rVV10", "before_relaxation": {"source": "a measured one from the Crystallography Open Database", "space_group": "P2_1/c", "cell": {"a": 7.053, "b": 15.579, "c": 6.807, "beta": 99.56}, "sites": [["C", "4e", 0.053, 0.1793, 0.4251], ["C", "4e", 0.0669, 0.2327, 0.9244], ["C", "4e", 0.1042, 0.0006, 0.9858], ["C", "4e", 0.2785, 0.0574, 0.5252], ["C", "4e", 0.2945, 0.0255, 0.7378], ["C", "4e", 0.3412, 0.2201, 0.549], ["H", "4e", 0.035, 0.6921, 0.625], ["H", "4e", 0.0512, 0.6406, 0.1195], ["H", "4e", 0.1602, 0.555, 0.5139], ["H", "4e", 0.1732, 0.0273, 0.4416], ["H", "4e", 0.1784, 0.0431, 0.0729], ["H", "4e", 0.3504, 0.5319, 0.2489], ["H", "4e", 0.375, 0.0625, 0.8302], ["H", "4e", 0.3945, 0.0496, 0.4755], ["O", "4e", 0.105, 0.0222, 0.7826], ["O", "4e", 0.3783, 0.6476, 0.8405], ["O", "4e", 0.3809, 0.7134, 0.3145], ["N", "4e", 0.2305, 0.1488, 0.5044], ["N", "4e", 0.2486, 0.2074, 0.003], ["N", "4e", 0.4598, 0.718, 0.8631]]}}, "values": {"formation_energy_eV_per_atom": -0.159, "energy_above_hull_meV_per_atom": 414, "cohesive_energy_eV_per_atom": 4.55, "band_gap_eV": 2.32, "gap_is_direct": true, "least_direct_gap_eV": 2.32, "density_g_per_cm3": 1.61, "volume_Å3_per_atom": 8.75, "magnetic_order": "none", "covalent_groups_of_non_metals_per_formula_unit": {"C12H16N6O6": 1}, "dimensions_of_bonding": 0, "is_polar": false, "nearest_neighbours_Å": {"C–H": 1.08, "O–N": 1.23, "C–N": 1.32, "C–O": 1.42}, "neighbours": {"C1 and C2": "1 H at 1.08 Å, 1 N at 1.35 Å and 1 C at 1.39 Å (N–C–C 107 to 110°)", "C3 and C5": "2 H at 1.10 Å (109° apart), 1 O at 1.42 Å and 1 C at 1.51 Å (O–C–C 106 to 107°)", "C4": "2 H at 1.08 and 1.09 Å (109° apart), 1 N at 1.46 Å and 1 C at 1.51 Å (N–C–C 113°)", "C6": "3 N (1 at 1.32, 1 at 1.37 and 1 at 1.42 Å)", "H1, H2, H3, H4, H5, H6, H7 and H8": "1 C at 1.08 to 1.10 Å", "O1": "2 C at 1.42 Å (113° apart)", "O2 and O3": "1 N at 1.23 to 1.24 Å", "N1": "3 C (1 at 1.35, 1 at 1.37 and 1 at 1.46 Å)", "N2": "2 C at 1.32 and 1.35 Å (105° apart)", "N3": "2 O at 1.23 and 1.24 Å (124° apart) and 1 C at 1.42 Å"}, "lowest_mixture_of_other_formulas": [{"formula": "NH4CH2O2N", "space_group": "Ibam", "share_of_atoms": 0.619, "formation_energy_eV_per_atom": -0.731, "structure_is_from": "the Materials Project"}, {"formula": "C", "share_of_atoms": 0.231}, {"formula": "NH4HCO3", "space_group": "Pccn", "share_of_atoms": 0.125, "formation_energy_eV_per_atom": -0.965, "structure_is_from": "the Materials Project"}, {"formula": "N2", "space_group": "P4_2/mnm", "share_of_atoms": 0.025, "formation_energy_eV_per_atom": -0.047, "structure_is_from": "the Materials Project"}], "energy_above_that_mixture_meV_per_atom": 414}, "measured": ["Measured at 100 K: a = 7.053 Å, b = 15.579 Å, c = 6.807 Å and β = 99.56° (Li et al., Acta Crystallographica E, 2008; COD 2219375). The relaxed volume is 5.1% smaller. In the measured cell, the relaxed fractional coordinates put every atom within 0.27 Å of its measured place."], "notes_on_the_results": {"notes": ["Its volume ends 5% smaller than in the measured structure from which it began. The calculation leaves out thermal and zero-point expansion.", "The strongest bonds, judged by their lengths, form separate C₁₂H₁₆O₆N₆ groups, and the shortest contact between those is H–H at 1.85 Å. Between atoms other than H it is O–N at 3.16 Å.", "Another structure of this formula, in space group P-1, made of separate C₄H₅ON₃ and C₄H₆O₄ groups, lies 281 meV per atom below the crystal. That structure has a formation energy of −0.440 eV per atom and 8.7 Å³ per atom, and is listed with 40 atoms in its primitive cell. On its own mesh of k-points, that structure's gap is 3.7 eV in r²SCAN+rVV10.", "No moments survive from a start with parallel spins.", "The band gap is direct, at Γ."]}, "run_times": {"relaxation_and_ground_state": ["The learned potential PET-MAD, first guess at the structure, which DFT may not use (80 atoms): 55 s on 4 vCPUs (AMD EPYC).", "r²SCAN+rVV10 single point (80 atoms, 16 k-points, spin-polarised): 14 s on 16 vCPUs (AMD EPYC).", "r²SCAN+rVV10 relaxation, 2 runs (80 atoms): 36 s (16 k-points, 14 steps) and 51 s (60 k-points, 2 steps) on 16 vCPUs.", "r²SCAN+rVV10 single point with band energies, 2 runs (80 atoms, 16 k-points): 15 s (bands at 46 k-points) and 20 s (bands at 6 k-points) on 16 vCPUs.", "Together these used 40 vCPU-minutes."]}}